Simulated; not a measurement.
{"formula": "CuMg3Cl8", "space_group": "C2/m", "property": "relaxed structure and formation energy", "method": {"name": "r²SCAN+rVV10", "program": "dft", "known_error": "On layered crystals in our tests, it missed measured formation enthalpies by 0.08 eV per atom and volumes by 1.9% on average. Its competing phases and elements may have used any of our builds. Put on one zero, their energies agreed within 0.13 meV per atom in nine of ten, but about one magnetic run in fifty ended in another state."}, "notes": ["DFT took every step of the relaxation. No distortion of lower symmetry was looked for, except any that an order of spins or orbitals brings, so the crystal may be unstable against one.", "The hull is built from a list of measured and predicted phases of these elements, in the same method. Most of those were relaxed by a learned potential and then loosely by DFT, which in a few left the potential's cell as it was.", "In our tests the cohesive energies of 22 transition metals missed by 0.4 eV per atom on average, and a compound carries its elements' errors in proportion.", "A label such as Mg1 counts that element's sites, in the structure's order.", "The formation energy is relative to fcc Cu, hcp Mg and Cl₂ molecules.", "Our list of phases has no other structure of this formula, so none was compared.", "Its gap is called direct or indirect in the zone of the magnetic cell, which is twice as large as the crystal's primitive cell and folds its bands.", "Without a U, the gap in r²SCAN+rVV10 of a compound with moments on an open d shell can be several times too narrow.", "r²SCAN+rVV10 can choose the wrong magnetic order, or give one to a crystal that really has none."], "structure": {"cell": {"a": 12.667, "b": 7.083, "c": 7.09, "beta": 125.07}, "sites": [["Cu", "2a", 0, 0, 0], ["Mg", "2b", 0, 0.5, 0], ["Mg", "4e", 0.25, 0.25, 0], ["Cl", "4i", 0.2628, 0, 0.2491], ["Cl", "4i", 0.2602, 0, 0.7638], ["Cl", "8j", 0.0046, 0.2333, 0.773]], "relaxed_in": "r²SCAN+rVV10", "before_relaxation": {"source": "a calculated one from the Alexandria database", "space_group": "C2/m", "cell": {"a": 12.495, "b": 7.316, "c": 7.809, "beta": 123.97}, "sites": [["Cu", "2a", 0, 0, 0], ["Mg", "2b", 0, 0.5, 0], ["Mg", "4e", 0.25, 0.25, 0], ["Cl", "4i", 0.2297, 0, 0.2066], ["Cl", "4i", 0.2576, 0, 0.7864], ["Cl", "8j", 0.0094, 0.251, 0.7867]]}}, "values": {"formation_energy_eV_per_atom": -1.855, "energy_above_hull_meV_per_atom": 18, "cohesive_energy_eV_per_atom": 3.53, "band_gap_eV": 0.85, "gap_is_direct": false, "least_direct_gap_eV": 0.89, "density_g_per_cm3": 2.68, "volume_Å3_per_atom": 21.69, "magnetic_order": "antiferromagnetic", "kind_of_order_is_decided_in_this_method": true, "net_moment_μB_per_formula_unit": 0.0, "dimensions_of_bonding": 2, "is_polar": false, "nearest_neighbours_Å": {"Cu–Cl": 2.33, "Mg–Cl": 2.44}, "neighbours": {"Cu": "6 Cl (4 at 2.33 and 2 at 2.73 Å) [CuCl₆ octahedron, uneven bonds, angles 87 to 93°]", "Mg1": "6 Cl (2 at 2.49 and 4 at 2.50 Å) [MgCl₆ octahedron, angles 82 to 98°]", "Mg2": "6 Cl (2 at 2.44, 2 at 2.49 and 2 at 2.55 Å) [MgCl₆ octahedron, angles 87 to 93°]", "Cl1": "2 Mg at 2.44 Å (93° apart) and 1 Cu at 2.73 Å", "Cl2": "3 Mg at 2.49 Å", "Cl3": "1 Cu at 2.33 Å and 2 Mg at 2.50 and 2.55 Å"}, "shortest_distances_of_other_pairs_Å": {"Cu–Mg": 3.54, "Mg–Mg": 3.54}, "lowest_mixture_of_other_formulas": [{"formula": "MgCl2", "space_group": "R-3m", "share_of_atoms": 0.75, "formation_energy_eV_per_atom": -2.229, "structure_is_from": "the Materials Project"}, {"formula": "CuCl2", "space_group": "C2/m", "share_of_atoms": 0.25, "formation_energy_eV_per_atom": -0.804, "structure_is_from": "the Materials Project"}], "energy_above_that_mixture_meV_per_atom": 18}, "notes_on_the_results": {"notes": ["Through its 6 Cl, Cu shares edges with 6 Mg. Through its 6 Cl, each Mg shares edges with 2 Cu and 4 Mg.", "The strongest bonds, judged by their lengths, form layers, and the shortest contact between those is Cl–Cl at 3.67 Å."]}, "run_times": {"relaxation_and_ground_state": ["The learned potential PET-MAD, first guess at the structure, which DFT may not use (12 atoms): 11 s on 4 vCPUs (Intel Xeon).", "r²SCAN+rVV10 single point, 10 runs (12 atoms): from 10 s (48 k-points, light settings) to 25 s (48 k-points, spin-polarised, light settings) on 4 vCPUs (Intel Xeon), summing to 3.0 min.", "r²SCAN+rVV10 single point, 19 runs (spin-polarised): from 6 s (12 atoms, 4×4×4 k-mesh, light settings) to 23 s (24 atoms, 32 k-points, light settings) on 16 vCPUs, summing to 4.0 min.", "r²SCAN+rVV10 relaxation, 10 runs (spin-polarised): from 11 s (12 atoms, 48 k-points, 2 steps) to 76 s (24 atoms, 72 k-points, 8 steps) on 16 vCPUs, summing to 4.8 min.", "r²SCAN+rVV10 single point with band energies, 2 runs (24 atoms, 72 k-points, spin-polarised): 53 s (bands at 36 k-points) and 1.8 min (bands at 143 k-points) on 16 vCPUs (Intel Xeon).", "Together these used 3.3 vCPU-hours."]}}